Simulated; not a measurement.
{"film": "NiAl", "face": "NiAl(110)", "precursor": "Ni(CH2CHCH2)Cp", "co_reactants": ["Al(N(CH3)2)3", "H2"], "abbreviations": {"CpH": "cyclopentadiene, C5H6", "Cp": "cyclopentadienyl, C5H5"}, "about": "A calculated cycle of thermal atomic layer deposition (ALD), in growth on one face of the film itself, so it says nothing of nucleation on another material. Its values are calculated, and use a measurement only where they say so. The precursor and the process may never have been tried, and volatility wasn't calculated. * marks an adsorbed species, (g) a gas and (s) a solid. Formulas show which atoms are joined, and no multiple bonds.", "caveat": "In rev-vdW-DF2's tests of this slab with Cl, CO and an adatom, a finer k-mesh than the energies' moved an energy of adsorption by up to 0.02 eV (1.2%), a wider cell (where the site was the same) by 0.01 eV (1.1%), and more held layers by 0.04 eV (2.9%), where the percentages are of those energies' mean size.", "series": ["Thermal ALD on NiAl(110) with Al(N(CH3)2)3 and then H2, in which the metal's precursor changes", "Thermal ALD on NiAl(110) from Ni(CH2CHCH2)Cp, in which the co-reactant changes", "Thermal ALD from Ni(CH2CHCH2)Cp and Al(N(CH3)2)3 and then H2, in which the film or its face changes"], "conditions": "Ni(CH2CHCH2)Cp at 10 Pa for 2 s, then Al(N(CH3)2)3 at 100 Pa for 10 s, then H2 at 100 Pa for 10 s, each followed by 5 s in vacuum. Single Al(N(CH3)2)3 units are in equilibrium with larger molecules, which are taken to land as such units with no barrier.", "method": {"slab": "The slab was cut from the crystal at rev-vdW-DF2's lattice (a = 2.881 Å), and is 6.2 Å thick, with its lowest 50% of atoms held and Al and Ni outermost. In rev-vdW-DF2 it had the lowest surface energy of 8 endings of 5 low-index faces that aren't polar, each in its smallest cell, at chemical potentials midway between those of the film's equilibria with its two neighbouring solids.", "dft": "Plane-wave PAW DFT in our DFT code. Each adsorbed fragment and each step was calculated alone on a slab about 11 to 14 Å wide. Learned potentials proposed poses and paths, and rev-vdW-DF2 gave the structures and the adsorbates' harmonic vibrations. r²SCAN+rVV10, optB88-vdW and RPBE are single points on those. optB88-vdW is close kin to rev-vdW-DF2, so their agreement shows little. RPBE has no dispersion, and can leave a molecule unbound on those structures, which acts as a false barrier to its landing, so its kinetics means little for bulky precursors.", "network": "The steps were listed by rule: the loss of each ligand, the scissions of small fragments, chosen transfers of H and of ligands, and the ways to volatile products. A step outside that list may be faster. A metal complex or silane that any of our cycles doses is taken only in the pose in which it lands, even where a step makes it on the face. Some have a form that is lower by 0.2 to about 2 eV, so such a step can be far too slow. A larger ligand breaks down only by the one or two routes that a rough search with the learned potential PET-MAD found easiest, and takes H in one order. That choice matters: for one Ru precursor, adding other cycles' carbon fragments cut the growth 7 to 600 times, and the precursor's own deposition thousands of times. The co-reactant by itself runs on all this cycle's steps, which depend on the precursor's ligands, so its own deposit, and whether growth counts as self-limited, can differ greatly between cycles on one face.", "rates": "Harmonic transition-state theory, on the adsorbates' own modes less a saddle's lowest, with those under 50 cm⁻¹ raised to that, and ideal gases with their full entropy. There's no tunnelling, and equivalent paths count once. Diffusion and a molecule's landing in its adsorbed state are assumed to have no barrier. An atom joins or leaves a solid, with no barrier, as a bare adatom. On a flat face a lone one usually lies well above the solid, so the last ligand may leave more easily at a real step or island. A metal atom can also do so with one of the face's O, as at a kink, and in a further run with one halogen. Either can give etching, which may or may not be real. Where DFT's layers of a compound film's own elements, or of Al or Zn, gather into islands, atoms also pass straight between those and the solids, which can speed etching as well as growth, though a step's values are a lone adatom's. Other atoms first have to leave theirs.", "simulation": "Our own mean-field rate equations, with 15 sites a nm² and nothing fitted to measurements, ran from the clean face for up to 100 cycles. Residues can go on building up for thousands, so even a growth that isn't marked as still changing may later fall, or stop. By-products never return, one with a metal, Si or B but no C or H leaves no faster than its vapour pressure in that functional allows (where it isn't also a reactant, and the calculated solids and 100 Pa of O2 can make it up; RPBE's is often many powers of ten above the others', and can give false etching), and the face keeps its structure. In a cycle, residues stay on top and block the face, and a solid that their chemical potentials favour is only noted. The precursor was also run by itself, on the steps that all its cycles on this face share, and once more with its metal's carbides, nitrides, oxides and phosphides free to grow and one atomic layer of the film within reach. Any carbon of its own can also become graphite, with no barrier, in a third such run, and in no other. In those three its own O, and its N except on a nitride, are crowded as its other fragments are. No other solid has a surface of its own, so the model can miss the growth of an oxide that ends a real window. The cycles ended sooner only where they repeated exactly, or were very slow to integrate. Any others are marked as still changing if their deposit varied by over 5% plus 0.005 atoms a nm² in the last 30, unless they swing. A swing's mean can depend on the time steps. The metal and each calculated compound of the film's two elements can grow, with no barrier to nucleation or to mixing, though a bare metal atom reaches a compound only through its pure solid, and one atomic layer of the earlier film can react in each cycle, or in the whole of a reactant's run by itself. Many windows rest on that depth. Bare foreign adatoms that are under 1e-20 a site name no solid, unless the face also holds islands of them, or bare carbon chains.", "crowding": "A fragment's binding weakens as in DFT's layers of it, or of one with the same two or more atoms other than H, and steeply beyond the densest, which a small cell can make too sharp for a large ligand. Any other, and NH3, is raised by the layer's spreading pressure times its van der Waals footprint, and if it's volatile by at most its binding. Any attraction in DFT's layers is left out, unless single atoms gather into islands. A gas with a calculated vapour pressure counts as volatile above 1e-4 Pa, a sharp switch that can itself start or stop the growth. Only this cycle's own layers lend their curves, so another cycle on this face may crowd the same fragment differently. A molecule that may lie on top of the layer takes almost no room, so one that evaporates slowly can pile up past a layer. A metal complex's saddle is raised as its reactants are, and any other by the mean of its two sides. There are no hydrogen bonds between unlike species, so NH3 and H2O are hindered too much. In 5678 of our rev-vdW-DF2 calculations of a fragment or a saddle in a layer of another, made after this rule was chosen, the mean rise was 0.52 eV, and 0.80 eV by this rule, whose mean error was 0.50 eV (77% of the rises' mean size). 40% of those layers were of O, CO, Cl or F, and 75% on pure metals. A full layer can jam, since a step's products need their whole size in it, which can give a false lack of growth. Growth can be very sensitive to those sizes: making one residue 7% smaller cut one cycle's a hundredfold, and giving fragments that differ only in H their own sizes, in place of one, moved some onsets by over 200 K, in several functionals alike. The model also assumes that H crowds only H, that bare metal atoms crowd only each other, that a co-reactant's own O, N, halogen, Si, B, Al or Zn species crowd only each other (but for O beside a halide or oxide precursor), and that all the rest crowd each other. In DFT's layers those groups do crowd each other. The assumption stands in for a real layer's defects and for reactions on top of it, so the groups' amounts can add up to more than a real face holds. One further run has a single group. Where a layer was calculated in two cells, and its lone fragment binds more strongly in the wider one than in the narrower, that gain is left out, as is any smaller repulsion."}, "checks_against_measurements": ["This model missed our pass mark against published processes (70% of each outcome right, and temperatures within 50 K, better than guessing their median and 75% in order). So did an earlier version, whose cases guided its changes. It ran at its own doses, on flat faces, and is fitted to no case, but wasn't built blind to any. Growth counted, self-limited or not, at any temperature that the paper tried, unless one foreign solid stayed favoured. The figures are rev-vdW-DF2's. Its new cases are too few for a pass. Of 6 processes that grew the metal, it grew it in 3, but all of those are just old cases with one more dose. In 6 that grew an oxide or a nitride, it grew no metal, but nothing else either. For 7 precursors, its temperatures of decomposition were a mean 219 K from the published ones (42% of the absolute temperature; +162 K with its sign), or 120 K (23%; +40 K) if their carbon can become graphite, against 85 K for guessing their median. Many of the published ones are only upper bounds, and one is disputed. On the old cases, which are no test of the changes, it grew the metal in 19 of the 24 that did (RPBE in 4, and rev-vdW-DF2 in 2 if every adsorbate crowds every other), and wrongly in 3 of the 11 that didn't. It was off by 78 K (16%; +58 K) in 18 lowest reported temperatures of growth, against 47 K for guessing, and by 267 K (50%; +255 K) in 8 of decomposition, or 126 K (24%; +37 K) with graphite, against 86 K. Temperatures outside 50 to 650 °C count as those ends, and without graphite 9 of the 15 precursors didn't decompose below 650 °C. Most of the processes that grew the metal burn the ligands of Ru, Rh or Ir, and none confirms the model's growth from a chloride, or of a silicide or an aluminide.", "Against the tabulated enthalpies of 26 whole reactions of 12 precursors (halides, carbonyls and RuO₄), for each molecule of precursor, the mean absolute error was 1.57 eV (47% of the mean size) in rev-vdW-DF2, 1.59 (47%) in r²SCAN+rVV10, 1.94 (57%) in optB88-vdW and 1.76 (52%) in RPBE. Every one was too far uphill in every method, so the methods' spread doesn't show this error. VASP repeated three of them in all but RPBE, and was a further 0.05 to 0.36 eV uphill (2% to 13% of the error). In rev-vdW-DF2, 93 differences between them of over 0.3 eV (5.1 on average) were 15% off, and 95% had the right sign. So rev-vdW-DF2 missed our pass mark (0.5 eV and 15%). For 3 that burn two precursors' ligands, the mean absolute error was 5.53 eV (8.9% of the mean size) in rev-vdW-DF2, 4.46 (7.1%) in r²SCAN+rVV10, 5.67 (9.1%) in optB88-vdW and 4.88 (7.8%) in RPBE. So rev-vdW-DF2 missed our pass mark (the same).", "Against 15 barriers of small molecules on Ru, Rh, Ir and NiAl, derived from measurements (three are those of functionals that match molecular beams, one of them RPBE), the mean absolute error was 0.41 eV (46% of the mean size) in rev-vdW-DF2, 0.50 (55%) in r²SCAN+rVV10, 0.35 (39%) in optB88-vdW and 0.16 (18%) in RPBE. On average rev-vdW-DF2 put the 7 from the gas 0.56 eV (77%) too low, the 5 splittings on the surface 0.29 eV (31%) too low and the 3 recombinations 0.28 eV (22%) too high. In rev-vdW-DF2, 29 differences between them of over 0.2 eV (0.87 on average) were 58% off, and 86% had the right sign. So rev-vdW-DF2 missed our pass mark (0.2 eV and 25%, with differences under 50% off and 85% right in sign). RPBE met it. Trends between faces are barely tested. No measured case had a halogen, a precursor or a large ligand, or was on Mo or a silicide.", "Against 9 binding energies of H, O and small molecules on Ru, Rh and Ir, derived from measurements, the mean absolute error was 0.33 eV (29% of the mean size) in rev-vdW-DF2, 0.49 (43%) in r²SCAN+rVV10, 0.33 (29%) in optB88-vdW and 0.29 (25%) in RPBE. In rev-vdW-DF2, all of them were too strong. RPBE's error is mostly that of NH₃ and two alkanes, which it binds too weakly or not at all. In rev-vdW-DF2, 7 differences between them of over 0.2 eV (0.61 on average) were 25% off, and 100% had the right sign. So rev-vdW-DF2 missed our pass mark (0.2 eV and 25%, with differences under 50% off and 85% right in sign). Trends between faces are barely tested. No measured case had a halogen, a precursor or a large ligand, or was on Mo or a compound."], "this_network": {"fragments": 97, "steps": {"with a saddle": 138, "with no saddle on their lowest proposed path": 6, "with an estimated top": 2}, "layers": 17}, "how_steps_are_given": "Each functional's list is the reaction energy and the barrier (electronic, in eV), and log10 of the rate constant per second at 200, 300 and 400 °C. All are for the bare face, and count from reactants that lie apart, so crowding changes them. A rate is the constant times each reactant's coverage, and a landing's is for one site at its dose's pressure. The bonds and the prefactor are rev-vdW-DF2's, and the prefactor goes with the electronic barrier at 300 °C. The lists of fastest steps rank only scissions, chosen transfers and desorption, and not additions or most other reverse steps, which may be faster.", "cycle": {"simulation": "rev-vdW-DF2's at 275 °C", "outcome": "the cycles deposit an excess of the co-reactant's metal, off the film's composition, with solid C favoured; the co-reactant by itself, from the clean face, goes on depositing its own metal", "its last cycle's balance for each Ni atom, to two figures, without traces but with side reactions, which an endless supply of gas can make huge": "1.9 [Al(N(CH3)2)3]2(g) + 420 Al(N(CH3)2)3(g) + Ni(CH2CHCH2)Cp(g) → 0.054 Ni2Al3(s) + 0.012 Ni3Al4(s) + 0.86 NiAl3(s) + 340 Al(s) + 57 AlH(N(CH3)2)2(g) + 21 AlCp(g) + 0.27 CpH(g) + 0.21 CH3CHCH2(g) + 20 HN(CH3)2(g) + 1000 CH3NCH2(g) + 0.29 CH3CCH(g) + 0.55 C2H4(g) + 0.09 C2H2(g) + 100 HCN(g) + 690 H2(g) + 0.32 CH4(g)", "route": "One closed route along that cycle's net flows, for one unit of NiAl3. Others run beside it, so its net reaction needn't be the balance. On balance this route takes up no H2. It builds more of a large ligand than it takes up, by running that ligand's breakdown backwards. That is unlikely to be real, as the listed steps can make few other large molecules.", "net": {"reaction": "11/2 Al(N(CH3)2)3(g) + Ni(CH2CHCH2)Cp(g) → NiAl3(s) + 5/2 AlCp(g) + 12 CH3NCH2(g) + 9/2 HCN(g) + 16 H2(g)", "electronic energy, and free energy at 200, 300 and 400 °C with each gas at 1 bar, in eV": {"rev-vdW-DF2": [29.71, 5.7, 1.65, -2.43], "r²SCAN+rVV10": [33.38, 9.37, 5.32, 1.24], "optB88-vdW": [30.01, 6.0, 1.95, -2.13], "RPBE": [24.56, 0.56, -3.5, -7.58]}, "agreement": "The functionals disagree on the sign at 300 °C, where they differ by up to 8.82 eV, or 284% of its mean size.", "by_other_methods": {"about": "Enthalpy at 298 K, partly from measurement. The gases and the solid's free atoms are in each method, in Gaussians, with rev-vdW-DF2's vibrations. The atoms condense by their elements' measured enthalpies of sublimation (CRC Handbook, 2000), and a compound forms from its elements in rev-vdW-DF2. It has no spin–orbit coupling, whose lowering of a heavy atom would put deposition further downhill. No rate or simulation uses it. Against the tabulated enthalpies of 12 reductions of gaseous halides and oxides by H₂, the mean absolute error was 0.46 eV (20% of the mean size) in ωB97M-V, 0.55 (23%) in ωB97M(2) and 0.35 (15%) in CCSD(T). So ωB97M-V missed our pass mark (0.5 eV and 15%). On the 26 reactions by which the slabs' methods were checked, the mean absolute error was 0.72 eV (21% of the mean size) in ωB97M-V, 0.85 (25%) in ωB97M(2) and 0.32 (9.4%) in CCSD(T). On the 3 that burn ligands, the mean absolute error was 1.68 eV (2.7% of the mean size) in ωB97M-V, 1.68 (2.7%) in ωB97M(2) and 0.32 (2.1%) in CCSD(T) (on the 1 that gave a value). No scored case had Rh or Ir. The double hybrid ωB97M(2) can break down on Ni and Co complexes: it gives 4.0 eV for Ni(CO)4 → Ni + 4 CO, over twice CCSD(T)'s 1.9. No scored case had Co.", "enthalpy_at_25_°C_eV": {"CCSD(T)": 26.49, "ωB97M-V": 26.51, "ωB97M(2)": 27.91}}}, "doses": [{"dose": "Ni(CH2CHCH2)Cp", "sum": "3 Al(s) + Ni(CH2CHCH2)Cp(g) → NiAl3(s) + CCHCHCHC* + 7/2 H2(g) + C2* + C*", "steps": [{"step": "Ni(CH2CHCH2)Cp(g) → Ni(CH2CHCH2)(Cp)*", "rev-vdW-DF2": [-0.6, 0.0, 3.8, 3.8, 3.7], "r²SCAN+rVV10": [-0.67, 0.0, 3.8, 3.8, 3.7], "optB88-vdW": [-0.69, 0.0, 3.8, 3.8, 3.7], "RPBE": [0.18, 0.18, -2.3, -1.8, -1.3]}, {"step": "Ni(CH2CHCH2)(Cp)* → Ni(cyclo[CCHCHCHCH])(CH2CHCH2)* + H*", "rev-vdW-DF2": [-0.82, 0.79, 5.0, 6.2, 7.1], "r²SCAN+rVV10": [-1.05, 0.69, 6.1, 7.1, 7.9], "optB88-vdW": [-0.65, 0.89, 3.9, 5.3, 6.3], "RPBE": [0.15, 1.32, -0.6, 1.6, 3.1], "bonds_at_the_saddle": "C–H 1.47 Å", "log10_prefactor": 13.2}, {"step": "Ni(cyclo[CCHCHCHCH])(CH2CHCH2)* → Ni(CH2CHCH2)* + cyclo[CCHCHCHCH]*", "rev-vdW-DF2": [0.32, 0.72, 6.2, 7.5, 8.4], "r²SCAN+rVV10": [0.38, 0.81, 5.2, 6.7, 7.7], "optB88-vdW": [0.23, 0.62, 7.2, 8.3, 9.1], "RPBE": [0.2, 0.61, 7.3, 8.4, 9.2], "bonds_at_the_saddle": "Ni–C 2.43 Å", "log10_prefactor": 13.8}, {"step": "cyclo[CCHCHCHCH]* → cyclo[CCCHCHCH]* + H*", "rev-vdW-DF2": [0.14, 0.7, 6.8, 8.0, 8.8], "r²SCAN+rVV10": [0.0, 0.71, 6.7, 7.9, 8.7], "optB88-vdW": [0.15, 0.69, 6.9, 8.0, 8.8], "RPBE": [0.01, 0.66, 7.3, 8.3, 9.1], "bonds_at_the_saddle": "C–H 1.69 Å", "log10_prefactor": 14.1}, {"step": "cyclo[CCCHCHCH]* → CCHCHCHC*", "rev-vdW-DF2": [-0.09, 0.7, 6.0, 7.2, 8.1], "r²SCAN+rVV10": [-0.18, 0.76, 5.3, 6.7, 7.6], "optB88-vdW": [-0.06, 0.7, 6.0, 7.3, 8.1], "RPBE": [-0.02, 0.78, 5.2, 6.6, 7.5], "bonds_at_the_saddle": "C–C 2.06 Å", "log10_prefactor": 13.4}, {"step": "Ni(CH2CHCH2)* → Ni(CH2CHCH)* + H*", "rev-vdW-DF2": [0.55, 1.24, 0.4, 2.4, 3.9], "r²SCAN+rVV10": [0.41, 1.19, 1.0, 2.9, 4.3], "optB88-vdW": [0.65, 1.39, -1.2, 1.1, 2.7], "RPBE": [0.95, 1.52, -2.5, 0.0, 1.8], "bonds_at_the_saddle": "C–H 1.62 Å", "log10_prefactor": 13.3}, {"step": "Ni(CH2CHCH)* → Ni* + CH2CHCH*", "rev-vdW-DF2": [0.49, 0.89, 3.6, 5.3, 6.4], "r²SCAN+rVV10": [0.56, 1.04, 2.0, 3.9, 5.3], "optB88-vdW": [0.48, 0.83, 4.2, 5.7, 6.8], "RPBE": [0.56, 0.87, 3.8, 5.4, 6.5], "bonds_at_the_saddle": "Ni–C 2.42 Å", "log10_prefactor": 13.1}, {"step": "CH2CHCH* → CHCHCH* + H*", "rev-vdW-DF2": [0.04, 0.65, 7.4, 8.4, 9.1], "r²SCAN+rVV10": [-0.08, 0.66, 7.2, 8.3, 9.1], "optB88-vdW": [0.07, 0.68, 7.1, 8.2, 9.0], "RPBE": [0.17, 0.71, 6.7, 7.9, 8.7], "bonds_at_the_saddle": "C–H 1.83 Å", "log10_prefactor": 14.1}, {"step": "CHCHCH* → C2H2* + CH*", "rev-vdW-DF2": [0.06, 0.96, 3.2, 4.9, 6.1], "r²SCAN+rVV10": [0.0, 0.92, 3.6, 5.3, 6.4], "optB88-vdW": [0.09, 1.05, 2.2, 4.1, 5.4], "RPBE": [0.0, 0.91, 3.8, 5.4, 6.5], "bonds_at_the_saddle": "C–C 1.90 Å", "log10_prefactor": 13.4}, {"step": "C2H2* → CHC* + H*", "rev-vdW-DF2": [0.48, 1.43, -0.3, 2.1, 3.8], "r²SCAN+rVV10": [0.38, 1.49, -1.0, 1.5, 3.3], "optB88-vdW": [0.51, 1.46, -0.7, 1.8, 3.6], "RPBE": [0.63, 1.56, -1.7, 1.0, 2.9], "bonds_at_the_saddle": "C–H 1.53 Å", "log10_prefactor": 14.7}, {"step": "CHC* → C2* + H*", "rev-vdW-DF2": [0.31, 1.29, 0.7, 2.9, 4.4], "r²SCAN+rVV10": [0.23, 1.29, 0.6, 2.8, 4.4], "optB88-vdW": [0.3, 1.3, 0.5, 2.7, 4.3], "RPBE": [0.36, 1.33, 0.2, 2.5, 4.1], "bonds_at_the_saddle": "C–H 1.44 Å", "log10_prefactor": 14.2}, {"step": "Al(s) → Al*", "times": "3", "reaction_energy_eV": {"rev-vdW-DF2": 0.18, "r²SCAN+rVV10": 0.28, "optB88-vdW": 0.12, "RPBE": 0.33}}, {"step": "CH* → C* + H*", "rev-vdW-DF2": [0.27, 1.14, 2.3, 4.2, 5.6], "r²SCAN+rVV10": [0.14, 1.1, 2.8, 4.7, 6.0], "optB88-vdW": [0.32, 1.2, 1.7, 3.8, 5.2], "RPBE": [0.41, 1.28, 0.9, 3.1, 4.6], "bonds_at_the_saddle": "C–H 1.72 Å", "log10_prefactor": 14.3}, {"step": "2 H* → H2*", "times": "7/2", "note": "Its top is the highest of several saddles.", "rev-vdW-DF2": [0.57, 0.78, 5.4, 6.9, 7.9], "r²SCAN+rVV10": [0.86, 0.87, 4.4, 6.1, 7.3], "optB88-vdW": [0.44, 0.78, 5.5, 7.0, 8.0], "RPBE": [0.36, 0.74, 5.8, 7.3, 8.3], "bonds_at_the_saddle": "H–H 1.26 Å", "log10_prefactor": 13.8}, {"step": "H2* → H2(g)", "times": "7/2", "rev-vdW-DF2": [0.04, 0.04, 11.8, 11.7, 11.6], "r²SCAN+rVV10": [0.04, 0.04, 11.8, 11.7, 11.6], "optB88-vdW": [0.05, 0.05, 11.6, 11.6, 11.5], "RPBE": [-0.01, 0.0, 12.3, 12.1, 11.9], "log10_prefactor": 12.0}, {"step": "Ni* → Ni(s)", "reaction_energy_eV": {"rev-vdW-DF2": -0.96, "r²SCAN+rVV10": -1.2, "optB88-vdW": -0.92, "RPBE": -0.87}}, {"step": "1/3 Ni(s) + Al* → 1/3 NiAl3(s)", "times": "3", "reaction_energy_eV": {"rev-vdW-DF2": -0.74, "r²SCAN+rVV10": -0.82, "optB88-vdW": -0.7, "RPBE": -0.86}}]}, {"dose": "Al(N(CH3)2)3", "sum": "11/2 Al(N(CH3)2)3(g) + 3/2 Al(Cp)* + C* → 3 Al(s) + 5/2 AlCp(g) + 3/2 Al(N(CH3)2)* + 11 CH3NCH2(g) + 4 HCN(g) + 13 H2(g)", "steps": [{"step": "Al(N(CH3)2)3(g) → Al(N(CH3)2)3*", "times": "11/2", "rev-vdW-DF2": [-2.57, 0.0, 1.7, 3.3, 4.4], "r²SCAN+rVV10": [-2.76, 0.0, 0.6, 2.4, 3.6], "optB88-vdW": [-2.69, 0.0, 1.0, 2.7, 3.9], "RPBE": [-0.75, 0.0, 4.8, 4.5, 3.7]}, {"step": "Al(N(CH3)2)3* → Al(N(CH3)2)2* + N(CH3)2*", "times": "11/2", "rev-vdW-DF2": [0.36, 0.69, 6.1, 7.3, 8.2], "r²SCAN+rVV10": [0.35, 0.75, 5.5, 6.8, 7.8], "optB88-vdW": [0.44, 0.71, 5.8, 7.1, 8.0], "RPBE": [0.41, 0.64, 6.6, 7.7, 8.6], "bonds_at_the_saddle": "Al–N 2.85 Å", "log10_prefactor": 13.4}, {"step": "Al(N(CH3)2)2* → Al(N(CH3)2)* + N(CH3)2*", "times": "11/2", "rev-vdW-DF2": [0.81, 1.09, 2.5, 4.5, 5.9], "r²SCAN+rVV10": [0.84, 1.1, 2.4, 4.4, 5.8], "optB88-vdW": [0.83, 1.11, 2.3, 4.3, 5.7], "RPBE": [0.53, 0.93, 4.3, 5.9, 7.1], "bonds_at_the_saddle": "Al–N 2.89 Å", "log10_prefactor": 14.1}, {"step": "Al(N(CH3)2)* → Al* + N(CH3)2*", "times": "3", "rev-vdW-DF2": [1.0, 1.24, -0.8, 1.5, 3.1], "r²SCAN+rVV10": [1.23, 1.51, -3.6, -0.9, 1.0], "optB88-vdW": [0.96, 1.19, -0.3, 1.9, 3.4], "RPBE": [1.53, 1.66, -5.3, -2.3, -0.1], "bonds_at_the_saddle": "Al–N 4.00 Å", "log10_prefactor": 12.4}, {"step": "Al* → Al(s)", "times": "3", "reaction_energy_eV": {"rev-vdW-DF2": -0.18, "r²SCAN+rVV10": -0.28, "optB88-vdW": -0.12, "RPBE": -0.33}}, {"step": "Al(Cp)* → AlCp(g)", "times": "5/2", "rev-vdW-DF2": [2.35, 2.35, -7.9, -3.7, -0.9], "r²SCAN+rVV10": [2.86, 2.86, -13.4, -8.3, -4.7], "optB88-vdW": [2.29, 2.29, -7.3, -3.2, -0.4], "RPBE": [1.71, 1.71, -1.1, 1.9, 3.9], "log10_prefactor": 16.9}, {"step": "N(CH3)2* → CH3NCH2* + H*", "times": "15", "rev-vdW-DF2": [0.19, 0.82, 5.2, 6.5, 7.4], "r²SCAN+rVV10": [0.04, 0.73, 6.2, 7.3, 8.1], "optB88-vdW": [0.27, 0.93, 4.0, 5.5, 6.6], "RPBE": [0.37, 0.99, 3.4, 5.0, 6.2], "bonds_at_the_saddle": "C–H 1.56 Å", "log10_prefactor": 13.7}, {"step": "CH3NCH2* → CH3NCH* + H*", "times": "4", "rev-vdW-DF2": [-0.13, 0.41, 9.9, 10.5, 10.9], "r²SCAN+rVV10": [-0.36, 0.25, 11.6, 11.9, 12.1], "optB88-vdW": [-0.01, 0.54, 8.6, 9.4, 9.9], "RPBE": [-0.05, 0.52, 8.8, 9.5, 10.1], "bonds_at_the_saddle": "C–H 1.61 Å", "log10_prefactor": 14.1}, {"step": "CH3NCH2* → CH3NCH2(g)", "times": "11", "rev-vdW-DF2": [1.15, 1.15, 6.4, 8.4, 9.7], "r²SCAN+rVV10": [1.3, 1.3, 4.7, 7.0, 8.6], "optB88-vdW": [1.18, 1.18, 6.0, 8.1, 9.5], "RPBE": [0.16, 0.16, 13.0, 13.1, 13.1], "log10_prefactor": 18.4}, {"step": "CH3NCH* → CH3N* + CH*", "times": "4", "rev-vdW-DF2": [-0.16, 1.03, 2.7, 4.5, 5.8], "r²SCAN+rVV10": [-0.17, 1.08, 2.2, 4.1, 5.5], "optB88-vdW": [-0.26, 1.0, 3.0, 4.8, 6.0], "RPBE": [-0.15, 1.08, 2.1, 4.0, 5.4], "bonds_at_the_saddle": "C–N 1.88 Å", "log10_prefactor": 13.6}, {"step": "CH3N* → CH2N* + H*", "times": "4", "rev-vdW-DF2": [0.36, 0.98, 3.7, 5.3, 6.4], "r²SCAN+rVV10": [0.24, 0.94, 4.2, 5.7, 6.8], "optB88-vdW": [0.46, 1.06, 2.9, 4.6, 5.9], "RPBE": [0.53, 1.11, 2.3, 4.2, 5.5], "bonds_at_the_saddle": "C–H 1.63 Å", "log10_prefactor": 14.0}, {"step": "CH2N* → HCN* + H*", "times": "4", "rev-vdW-DF2": [0.47, 1.26, 1.2, 3.3, 4.8], "r²SCAN+rVV10": [0.29, 1.22, 1.7, 3.7, 5.1], "optB88-vdW": [0.56, 1.32, 0.5, 2.7, 4.3], "RPBE": [0.59, 1.44, -0.7, 1.8, 3.5], "bonds_at_the_saddle": "C–H 1.49 Å", "log10_prefactor": 14.4}, {"step": "HCN* → HCN(g)", "times": "4", "rev-vdW-DF2": [1.23, 1.23, 4.2, 6.4, 7.9], "r²SCAN+rVV10": [1.52, 1.52, 1.1, 3.8, 5.7], "optB88-vdW": [1.16, 1.16, 4.9, 7.0, 8.4], "RPBE": [0.42, 0.42, 12.9, 13.1, 13.1], "log10_prefactor": 17.2}, {"step": "2 CH* → C2H2*", "rev-vdW-DF2": [-0.52, 0.97, 2.6, 4.4, 5.7], "r²SCAN+rVV10": [-0.52, 1.05, 1.7, 3.7, 5.1], "optB88-vdW": [-0.5, 0.96, 2.7, 4.5, 5.8], "RPBE": [-0.55, 0.98, 2.5, 4.3, 5.6], "bonds_at_the_saddle": "C–C 2.20 Å", "log10_prefactor": 13.0}, {"step": "C2H2* + CH* → CHCHCH*", "rev-vdW-DF2": [-0.06, 0.9, 3.2, 4.9, 6.1], "r²SCAN+rVV10": [0.0, 0.93, 2.9, 4.7, 5.9], "optB88-vdW": [-0.09, 0.97, 2.5, 4.4, 5.6], "RPBE": [0.0, 0.91, 3.2, 4.9, 6.1], "bonds_at_the_saddle": "C–C 1.90 Å", "log10_prefactor": 12.8}, {"step": "CH* + C* → CHC*", "rev-vdW-DF2": [-0.31, 1.16, 0.8, 2.9, 4.4], "r²SCAN+rVV10": [-0.29, 1.27, -0.4, 2.0, 3.7], "optB88-vdW": [-0.31, 1.13, 1.1, 3.2, 4.7], "RPBE": [-0.33, 1.18, 0.6, 2.8, 4.3], "bonds_at_the_saddle": "C–C 2.28 Å", "log10_prefactor": 13.1}, {"step": "CHCHCH* + CHC* → CHCHCHCHC*", "rev-vdW-DF2": [-0.59, 0.7, 5.2, 6.6, 7.5], "r²SCAN+rVV10": [-0.44, 0.8, 4.2, 5.7, 6.7], "optB88-vdW": [-0.56, 0.75, 4.8, 6.2, 7.2], "RPBE": [-0.95, 0.6, 6.4, 7.5, 8.3], "bonds_at_the_saddle": "C–C 2.16 Å", "log10_prefactor": 12.7}, {"step": "CHCHCHCHC* → cyclo[CCHCHCHCH]*", "rev-vdW-DF2": [-0.27, 0.89, 3.1, 4.8, 6.0], "r²SCAN+rVV10": [-0.12, 1.04, 1.6, 3.5, 4.9], "optB88-vdW": [-0.27, 0.92, 2.9, 4.6, 5.8], "RPBE": [-0.19, 1.03, 1.7, 3.6, 5.0], "bonds_at_the_saddle": "C–C 2.08 Å", "log10_prefactor": 12.6}, {"step": "cyclo[CCHCHCHCH]* + H* → (Cp)*", "rev-vdW-DF2": [-0.32, 0.75, 6.2, 7.6, 8.6], "r²SCAN+rVV10": [-0.31, 0.82, 5.4, 7.0, 8.1], "optB88-vdW": [-0.28, 0.72, 6.5, 7.9, 8.8], "RPBE": [-0.35, 0.54, 8.4, 9.4, 10.1], "bonds_at_the_saddle": "C–H 1.81 Å", "log10_prefactor": 14.2}, {"step": "Al(N(CH3)2)* + (Cp)* → Al(N(CH3)2)(Cp)*", "note": "Its lowest proposed path had no saddle. Any further barrier is the height of a pose on that path over the lowest one.", "rev-vdW-DF2": [-0.57, 0.39, 9.6, 10.4, 11.0], "r²SCAN+rVV10": [-0.4, 0.52, 8.1, 9.2, 9.9], "optB88-vdW": [-0.78, 0.27, 10.9, 11.5, 11.9], "RPBE": [-0.55, 0.38, 9.7, 10.5, 11.0], "log10_prefactor": 13.8}, {"step": "Al(N(CH3)2)(Cp)* → Al(Cp)* + N(CH3)2*", "rev-vdW-DF2": [0.38, 0.7, 5.7, 7.0, 7.9], "r²SCAN+rVV10": [0.34, 0.74, 5.2, 6.6, 7.6], "optB88-vdW": [0.44, 0.72, 5.5, 6.8, 7.8], "RPBE": [0.17, 0.59, 6.9, 8.0, 8.7], "bonds_at_the_saddle": "Al–N 2.98 Å", "log10_prefactor": 13.1}, {"step": "2 H* → H2*", "times": "13", "values": "as above"}, {"step": "H2* → H2(g)", "times": "13", "values": "as above"}]}, {"dose": "H2", "sum": "3/2 Al(N(CH3)2)* + CCHCHCHC* + 1/2 H2(g) + C2* → 3/2 Al(Cp)* + CH3NCH2(g) + 1/2 HCN(g)", "steps": [{"step": "CCHCHCHC* → cyclo[CCCHCHCH]*", "rev-vdW-DF2": [0.09, 0.79, 4.8, 6.2, 7.3], "r²SCAN+rVV10": [0.18, 0.94, 3.2, 4.9, 6.2], "optB88-vdW": [0.06, 0.76, 5.1, 6.5, 7.5], "RPBE": [0.02, 0.79, 4.7, 6.2, 7.2], "bonds_at_the_saddle": "C–C 2.06 Å", "log10_prefactor": 13.2}, {"step": "H2(g) → H2*", "times": "1/2", "rev-vdW-DF2": [-0.04, 0.0, 5.8, 5.7, 5.7], "r²SCAN+rVV10": [-0.04, 0.0, 5.8, 5.7, 5.7], "optB88-vdW": [-0.05, 0.0, 5.8, 5.7, 5.7], "RPBE": [0.01, 0.01, 5.8, 5.7, 5.7]}, {"step": "H2* → 2 H*", "times": "1/2", "note": "Its top is the highest of several saddles.", "rev-vdW-DF2": [-0.57, 0.21, 8.8, 9.0, 9.2], "r²SCAN+rVV10": [-0.86, 0.01, 10.9, 10.8, 10.7], "optB88-vdW": [-0.44, 0.33, 7.5, 8.0, 8.3], "RPBE": [-0.36, 0.38, 6.9, 7.5, 7.9], "bonds_at_the_saddle": "H–H 1.26 Å", "log10_prefactor": 10.9}, {"step": "cyclo[CCCHCHCH]* + H* → cyclo[CCHCHCHCH]*", "rev-vdW-DF2": [-0.14, 0.56, 6.8, 7.9, 8.7], "r²SCAN+rVV10": [0.0, 0.71, 5.3, 6.6, 7.6], "optB88-vdW": [-0.15, 0.54, 7.1, 8.2, 8.9], "RPBE": [-0.01, 0.65, 6.0, 7.2, 8.1], "bonds_at_the_saddle": "C–H 1.69 Å", "log10_prefactor": 12.9}, {"step": "C2* + H* → CHC*", "rev-vdW-DF2": [-0.31, 0.98, 2.7, 4.6, 5.8], "r²SCAN+rVV10": [-0.23, 1.06, 1.9, 3.9, 5.2], "optB88-vdW": [-0.3, 1.0, 2.6, 4.4, 5.7], "RPBE": [-0.36, 0.97, 2.9, 4.7, 6.0], "bonds_at_the_saddle": "C–H 1.44 Å", "log10_prefactor": 13.2}, {"step": "CHC* + H* → CH2C*", "times": "1/2", "rev-vdW-DF2": [-0.18, 0.72, 5.2, 6.6, 7.5], "r²SCAN+rVV10": [-0.01, 0.81, 4.2, 5.7, 6.8], "optB88-vdW": [-0.21, 0.72, 5.2, 6.5, 7.5], "RPBE": [-0.39, 0.72, 5.2, 6.5, 7.5], "bonds_at_the_saddle": "C–H 1.54 Å", "log10_prefactor": 12.9}, {"step": "CH2C* + H* → CH2CH*", "times": "1/2", "rev-vdW-DF2": [0.03, 0.54, 7.0, 8.0, 8.8], "r²SCAN+rVV10": [0.11, 0.61, 6.2, 7.4, 8.3], "optB88-vdW": [-0.03, 0.52, 7.1, 8.2, 8.9], "RPBE": [0.03, 0.58, 6.6, 7.7, 8.5], "bonds_at_the_saddle": "C–H 1.77 Å", "log10_prefactor": 12.8}, {"step": "CH2CH* → C2H2* + H*", "times": "1/2", "rev-vdW-DF2": [-0.33, 0.55, 8.1, 9.0, 9.6], "r²SCAN+rVV10": [-0.47, 0.5, 8.6, 9.4, 9.9], "optB88-vdW": [-0.28, 0.6, 7.6, 8.5, 9.2], "RPBE": [-0.27, 0.65, 7.1, 8.1, 8.8], "bonds_at_the_saddle": "C–H 1.66 Å", "log10_prefactor": 13.8}, {"step": "cyclo[CCHCHCHCH]* + H* → (Cp)*", "times": "3/2", "values": "as above"}, {"step": "Al(N(CH3)2)* + (Cp)* → Al(N(CH3)2)(Cp)*", "times": "3/2", "values": "as above"}, {"step": "Al(N(CH3)2)(Cp)* → Al(Cp)* + N(CH3)2*", "times": "3/2", "values": "as above"}, {"step": "N(CH3)2* → CH3NCH2* + H*", "times": "3/2", "values": "as above"}, {"step": "CH3NCH2* → CH3NCH* + H*", "times": "1/2", "values": "as above"}, {"step": "CH3NCH2* → CH3NCH2(g)", "values": "as above"}, {"step": "CH3NCH* → CH3N* + CH*", "times": "1/2", "values": "as above"}, {"step": "CH3N* → CH2N* + H*", "times": "1/2", "values": "as above"}, {"step": "CH2N* → HCN* + H*", "times": "1/2", "values": "as above"}, {"step": "C2H2* + CH* → CHCHCH*", "times": "1/2", "values": "as above"}, {"step": "CHCHCH* + CHC* → CHCHCHCHC*", "times": "1/2", "values": "as above"}, {"step": "CHCHCHCHC* → cyclo[CCHCHCHCH]*", "times": "1/2", "values": "as above"}, {"step": "HCN* → HCN(g)", "times": "1/2", "values": "as above"}]}]}, "competing_reactions": {"fastest_steps_of_each_reactant_and_ligand": {"Ni(CH2CHCH2)(Cp)*": [{"step": "Ni(CH2CHCH2)(Cp)* → Ni(CH2CHCH2)Cp(g)", "rev-vdW-DF2": [0.6, 0.6, 10.8, 11.7, 12.4], "r²SCAN+rVV10": [0.67, 0.67, 10.1, 11.2, 11.9], "optB88-vdW": [0.69, 0.69, 9.9, 10.9, 11.7], "RPBE": [-0.18, 0.0, 13.0, 13.1, 13.1], "log10_prefactor": 17.1}, {"step": "Ni(CH2CHCH2)(Cp)* → Ni(cyclo[CCHCHCHCH])(CH2CHCH2)* + H*", "values": "as above"}, {"step": "Ni(CH2CHCH2)(Cp)* → Ni(CH2CHCH)(Cp)* + H*", "rev-vdW-DF2": [-0.91, 0.97, 3.6, 5.1, 6.1], "r²SCAN+rVV10": [-1.22, 0.89, 4.4, 5.7, 6.7], "optB88-vdW": [-0.7, 1.06, 2.6, 4.2, 5.4], "RPBE": [-0.02, 1.39, -0.9, 1.3, 2.9], "bonds_at_the_saddle": "C–H 1.67 Å", "log10_prefactor": 13.6}], "Al(N(CH3)2)3*": [{"step": "Al(N(CH3)2)3* → Al(N(CH3)2)2* + N(CH3)2*", "values": "as above"}, {"step": "Al(N(CH3)2)3* → Al(N(CH3)2)3(g)", "rev-vdW-DF2": [2.57, 2.57, -7.3, -2.6, 0.6], "r²SCAN+rVV10": [2.76, 2.76, -9.3, -4.3, -0.9], "optB88-vdW": [2.69, 2.69, -8.6, -3.7, -0.4], "RPBE": [0.75, 0.75, 12.1, 13.1, 13.1], "log10_prefactor": 19.9}], "H2*": [{"step": "H2* → H2(g)", "values": "as above"}, {"step": "H2* → 2 H*", "values": "as above"}], "CH2CHCH2*": [{"step": "CH2CHCH2* → CH2CHCH* + H*", "rev-vdW-DF2": [0.18, 0.87, 4.7, 6.0, 7.0], "r²SCAN+rVV10": [0.0, 0.78, 5.6, 6.8, 7.7], "optB88-vdW": [0.27, 0.97, 3.6, 5.2, 6.2], "RPBE": [0.43, 1.09, 2.3, 4.1, 5.3], "bonds_at_the_saddle": "C–H 1.79 Å", "log10_prefactor": 13.7}], "(Cp)*": [{"step": "(Cp)* → cyclo[CCHCHCHCH]* + H*", "rev-vdW-DF2": [0.32, 1.06, 4.3, 6.1, 7.4], "r²SCAN+rVV10": [0.31, 1.13, 3.6, 5.5, 6.9], "optB88-vdW": [0.28, 1.0, 5.0, 6.7, 7.9], "RPBE": [0.35, 0.89, 6.2, 7.7, 8.7], "bonds_at_the_saddle": "C–H 1.81 Å", "log10_prefactor": 15.5}], "N(CH3)2*": [{"step": "N(CH3)2* → CH3NCH2* + H*", "values": "as above"}]}, "the_precursor_alone": {"about": "One dose and purge of the precursor on the clean face at 400 °C, in rev-vdW-DF2's simulation.", "gases_given_off_less_taken_up_per_nm2": {"H2(g)": 1.9, "Ni(CH2CHCH2)Cp(g)": -0.48}, "left_on_each_nm2": {"C2*": 1.0, "CCHCHCHC*": 0.28, "C*": 0.24}, "one_of_its_routes": "3/2 NiAl(s) + Ni(CH2CHCH2)Cp(g) → 1/2 Ni5Al3(s) + CCHCHCHC* + 7/2 H2(g) + 3/2 C2*", "steps": [{"step": "Ni(CH2CHCH2)Cp(g) → Ni(CH2CHCH2)(Cp)*", "values": "as above"}, {"step": "Ni(CH2CHCH2)(Cp)* → Ni(cyclo[CCHCHCHCH])(CH2CHCH2)* + H*", "values": "as above"}, {"step": "Ni(cyclo[CCHCHCHCH])(CH2CHCH2)* → Ni(CH2CHCH2)* + cyclo[CCHCHCHCH]*", "values": "as above"}, {"step": "cyclo[CCHCHCHCH]* → cyclo[CCCHCHCH]* + H*", "values": "as above"}, {"step": "cyclo[CCCHCHCH]* → CCHCHCHC*", "values": "as above"}, {"step": "Ni(CH2CHCH2)* → Ni(CH2CHCH)* + H*", "values": "as above"}, {"step": "Ni(CH2CHCH)* → Ni* + CH2CHCH*", "values": "as above"}, {"step": "CH2CHCH* → CHCHCH* + H*", "values": "as above"}, {"step": "CHCHCH* → C2H2* + CH*", "values": "as above"}, {"step": "C2H2* → CHC* + H*", "values": "as above"}, {"step": "CHC* → C2* + H*", "values": "as above"}, {"step": "CH* → C* + H*", "values": "as above"}, {"step": "2 C* → C2*", "times": "1/2", "rev-vdW-DF2": [-0.28, 1.66, -4.2, -1.1, 1.0], "r²SCAN+rVV10": [-0.2, 1.82, -5.9, -2.5, -0.2], "optB88-vdW": [-0.33, 1.68, -4.5, -1.4, 0.8], "RPBE": [-0.38, 1.75, -5.2, -2.0, 0.3], "bonds_at_the_saddle": "C–C 2.00 Å", "log10_prefactor": 13.4}, {"step": "2 H* → H2*", "times": "7/2", "values": "as above"}, {"step": "H2* → H2(g)", "times": "7/2", "values": "as above"}, {"step": "Ni* → Ni(s)", "values": "as above"}, {"step": "5/2 NiAl(s) → 1/2 Ni5Al3(s) + Al*", "times": "3/5", "reaction_energy_eV": {"rev-vdW-DF2": 1.19, "r²SCAN+rVV10": 1.42, "optB88-vdW": 1.12, "RPBE": 1.33}}, {"step": "2/3 Ni(s) + Al* → 1/3 Ni2Al3(s)", "times": "3/2", "reaction_energy_eV": {"rev-vdW-DF2": -1.22, "r²SCAN+rVV10": -1.33, "optB88-vdW": -1.2, "RPBE": -1.33}}, {"step": "5/9 Ni2Al3(s) → 2/9 Ni5Al3(s) + Al*", "times": "9/10", "reaction_energy_eV": {"rev-vdW-DF2": 0.91, "r²SCAN+rVV10": 1.05, "optB88-vdW": 0.9, "RPBE": 1.02}}]}, "by_thermodynamics": {"about": "Each reactant's most favourable overall reaction by itself or with the film, whatever its rate, among the calculated solids and this network's gases, by rev-vdW-DF2's free energy at 300 °C.", "Ni(CH2CHCH2)Cp": {"reaction": "3/2 NiAl(s) + Ni(CH2CHCH2)Cp(g) → 1/2 Ni5Al3(s) + 11/2 C(s) + 5/2 CH4(g)", "electronic energy, and free energy at 200, 300 and 400 °C with each gas at 1 bar, in eV": {"rev-vdW-DF2": [-4.69, -5.39, -5.53, -5.65], "r²SCAN+rVV10": [-4.73, -5.43, -5.56, -5.68], "optB88-vdW": [-4.82, -5.52, -5.65, -5.78], "RPBE": [-3.86, -4.56, -4.69, -4.82]}, "agreement": "The functionals agree on the sign at 300 °C, where they differ by up to 0.96 eV, or 18% of its mean size."}, "Al(N(CH3)2)3": {"reaction": "10 NiAl(s) + [Al(N(CH3)2)3]2(g) → 2 Ni5Al3(s) + 6 AlN(s) + 3 C(s) + 9 CH4(g)", "electronic energy, and free energy at 200, 300 and 400 °C with each gas at 1 bar, in eV": {"rev-vdW-DF2": [-14.63, -19.82, -20.74, -21.63], "r²SCAN+rVV10": [-15.45, -20.65, -21.56, -22.46], "optB88-vdW": [-15.64, -20.83, -21.74, -22.64], "RPBE": [-13.9, -19.09, -20.0, -20.9]}, "agreement": "The functionals agree on the sign at 300 °C, where they differ by up to 1.74 eV, or 8% of its mean size."}, "H2": "none"}, "decomposition_in_the_gas": {"method": "Single points in Gaussian bases in our DFT code, on PBE0-D3(BJ) structures, for the single steps that a search with the learned potential OrbMol-v2 found likeliest. Saddles have transition-state theory's rates, and bonds that break without one a ceiling, from rejoining at every collision. The rates are for 10 Pa of the vapour in 100 Pa of N2, and are forward ones alone, so less is lost where the products rejoin. Surfaces, chains and routes of several steps aren't counted, and can be far faster. Against 5 measured rates of silanes' and aluminium alkyls' eliminations at high pressure, the rates were off by a mean factor of 18.1 in ωB97M-V, 19.8 in PBE0-D3(BJ) and 86.0 in r²SCAN-D4. As free-energy barriers, in ωB97M-V, 8 differences between them of over 0.2 eV (0.68 on average) were 29% off, and 100% had the right sign. So ωB97M-V missed our pass mark (tenfold, with differences under 50% off and 85% right in sign). No transition metal's rate was checked, nor the slowing at low pressure. These rates aren't in the simulation.", "Ni(CH2CHCH2)Cp": {"fastest_at_400_°C": "Ni(CH2CHCH2)Cp → NiHCp + CH2CCH2", "doubts": ["Some of these results are doubtful; see the notes after them."], "log10 of a ceiling on the calculated channels' forward rate per second at 200, 300 and 400 °C": {"ωB97M-V": [-7.3, -2.6, 0.7], "PBE0-D3(BJ)": [-8.6, -3.6, -0.2], "r²SCAN-D4": [-12.4, -6.8, -2.9], "ωB97M(2)": [-23.1, -15.6, -10.4], "CCSD(T)": [-15.0, -8.9, -4.7]}, "notes_on_the_results": {"doubts": ["The fastest channel, Ni(CH2CHCH2)Cp → NiHCp + CH2CCH2, needs a change of spin, so its real rate may be lower by many powers of ten.", "ωB97M-V's energy of Ni(CH2CHCH2)Cp → NiHCp + CH2CCH2 is 70 kJ/mol below CCSD(T)'s 337 (both electronic), so the main value is unsure.", "The energy of Ni(CH2CHCH2)Cp → NiHCp + CH2CCH2 by ωB97M(2) lies 97 kJ/mol outside the other functionals' 267 to 313 (all electronic). Either side may be wrong."]}}, "Al(N(CH3)2)3": {"fastest_at_400_°C": "Al(N(CH3)2)3 → AlH(N(CH3)2)2 + CH3NCH2", "doubts": ["These are the rates of the route through single Al(N(CH3)2)3 alone, and neither the vapour's rate nor a ceiling on it: at 300 °C it's mostly oligomers, which may decompose far faster by themselves.", "Some of these results are doubtful; see the notes after them."], "log10 of the calculated channels' forward rate per second at 200, 300 and 400 °C": {"ωB97M-V": [-10.5, -5.0, -1.2], "PBE0-D3(BJ)": [-9.6, -4.3, -0.5], "r²SCAN-D4": [-8.3, -3.2, 0.4], "ωB97M(2)": [-10.5, -5.0, -1.2], "CCSD(T)": [-10.8, -5.3, -1.4]}, "notes_on_the_results": {"doubts": ["The splitting of Al2(N(CH3)2)6 isn't counted as decomposition. In ωB97M-V, under 0.1% of the formula units in 10 Pa are single Al(N(CH3)2)3 at 100 °C, and 16.8% at 400 °C. The total lacks their reactions with each other, and the oligomers' own channels."]}}, "H2": {"fastest_at_400_°C": "H2 → 2 H", "log10 of a ceiling on the calculated channels' forward rate per second at 200, 300 and 400 °C": {"ωB97M-V": [-39.8, -31.6, -25.8], "PBE0-D3(BJ)": [-38.0, -30.1, -24.5], "r²SCAN-D4": [-39.4, -31.3, -25.6], "ωB97M(2)": [-39.8, -31.6, -25.8], "CCSD(T)": [-40.2, -31.9, -26.1]}}}}, "simulated_growth": {"about": "Simulated every 25 °C. Growth is the metal's atoms a nm² in the last cycle, and counts from 0.15. It's unlimited, as in chemical vapour deposition, if it's over 30 or if a dose of the precursor by itself still deposits over a quarter as much after 200 to 1,900 s of it, on the shared steps, which lack any traps or routes that this cycle's add. That deposit may then still be changing, by tenfold or more. What one reactant deposits otherwise is named at about that share, and etching is a net loss of the metal. Such rates assume an endless supply of gas. Self-limited growth needn't be saturated, since the cycle may clear the residues that stop a reactant by itself. A window is where growth is self-limited, the metal's share of the deposit is within 9 at.% of the film's, the precursor doesn't go on depositing with its residues, and no foreign solid is named. One is named only if it's favoured at the end of every dose (in unlimited growth, of the precursor's), among the elements and the incomplete set of compounds, nearly all binary, that were calculated. The face also has to hold over one atom a nm² of each of its foreign elements, even if only in whole ligands, so a solid may be favoured within a window too. Of several, the one that gains most for each of its atoms is named, though another may be more stable. Where the cycles swing, and no solid passes that test in all of them, one that passes it in over half of them is named. Wherever growth passed those tests as self-limited, up to five cycles were also run with the precursor's dose 100 times as long, and likewise with that of any co-reactant with Al or Zn. The precursor's part of a deposit is its metal, and that co-reactant's is all the rest. Unless that part was then under 4.5 atoms a nm², or under 7.5 times the usual growth, whole runs followed with the dose 10 and 100 times as long, and one that swings gives its mean. A rise from one length to the next is steep if each usual dose's length adds over 0.15 atoms a nm², and over a quarter of the usual growth. Growth doesn't count as self-limited where that part passes 45 atoms a nm² (80 for the precursor on a metal, with a co-reactant of Si or B, or with one of Al or Zn where the precursor alone deposits under 0.15) with or after a steep rise, even if it then levels off. Where the hundredfold dose gave under 45, but over 13.5 and over 22.5 times the usual growth, a dose 1,000 times as long was run too, which counts only if its own rise is steep. All those runs start from the clean face, which a longer dose can poison sooner, so a rise can be missed. The amounts are given up to 400 °C, and not for the further runs. All four functionals put every checked deposition from a halide, a carbonyl or RuO4 too far uphill, by about half of its enthalpy's mean size, so a lack of growth, or etching, may be false even where they agree.", "doubt": "The precursor's carbon has no sink in the model's main runs, so any that stays shuts the face, and limits the growth by assumption. A lack of deposition by the precursor alone, or a window's upper end, is therefore no sign that it's stable. In the other limit, if its carbon can also become graphite with no barrier, which may be too easy, the precursor alone first goes on depositing at 400 °C in rev-vdW-DF2. Only bare C atoms and chains become graphite, so any other fragments can jam the face, and delay that by over 100 K. Growth counts as self-limited at 525 to 600 °C in r²SCAN+rVV10, but may not be saturated, since at up to 100 K less the deposit rises steeply with a longer dose. At 200 °C in r²SCAN+rVV10 the cycles don't settle, but swing, and their mean is given. Such swings need the model's uniform layer, and may not be real.", "rev-vdW-DF2": {"outcomes": {"50 to 150 °C": "no growth of NiAl, with solid AlN favoured", "175 to 250 °C": "the cycles deposit an excess of the co-reactant's metal, with solid AlN favoured; the co-reactant by itself, from the clean face, goes on depositing its own metal", "275 to 375 °C": "the cycles deposit an excess of the co-reactant's metal, off the film's composition, with solid C favoured; the co-reactant by itself, from the clean face, goes on depositing its own metal", "400 to 650 °C": "the cycles deposit an excess of the co-reactant's metal, off the film's composition; the co-reactant by itself, from the clean face, goes on depositing its own metal"}, "°C": [100, 150, 200, 250, 300, 350, 400], "Ni in a cycle": [0.023, 0.13, 0.33, 0.38, 0.48], "Al in a cycle": [0.02, 0.45, 5.2, 32, 170, 220, 860], "Ni from the precursor alone, with no sink for its carbon": [0.0095, 0, 0, 0, 0, 0, 0], "Ni from the precursor alone, if its residues can form solids, and its carbon graphite, with no barrier": [0.0098, 0.0072, 0, 0, 0, 0.043, 0.43], "atoms from Al(N(CH3)2)3 alone, in one dose after a long exposure of the clean face": [0, 0.084, 2.2, 1.1, 11, 120, 810], "still_changing_in_the_last_cycle": "100 and 175 to 250 °C", "earlier_cycles_that_did_grow_where_the_last_doesn't,_if_ten_or_more": {"150 °C": 12}, "C left in broken ligands by its first dose": [0.6, 1.1, 1.9, 2.5, 2.9, 3.4, 3.9], "at_150_°C_where_the_cycles_give_no_growth": {"left_on_each_nm2": {"Al*": 13, "Al(N(CH3)2)*": 4.1, "Ni(Cp)*": 0.36}, "most_limiting_step": "Ni(CH2CHCH2)(Cp)* → Ni(cyclo[CCHCHCHCH])(CH2CHCH2)* + H*, in the dose and purge of Ni(CH2CHCH2)Cp. Its barrier on the bare face is 0.79 eV. Made ten times faster both ways, it raises the growth a few cycles later from 0.13 to 0.41, the most of 47 tried that pile up no residue. Over the last 20 of 200 more cycles the mean growth is 0.31 with that haste, and 0.057 without."}}, "r²SCAN+rVV10": {"outcomes": {"50 to 75 °C": "no growth of NiAl, with solid AlN favoured", "100 °C": "no growth of NiAl, with solid C favoured", "125 to 200 °C": "self-limited growth, off the film's composition, with solid AlN favoured", "225 °C": "self-limited growth, off the film's composition, with solid C favoured", "250 to 275 °C": "self-limited growth, off the film's composition, with solid AlN favoured", "300 °C": "self-limited growth, off the film's composition, with solid C favoured", "325 to 375 °C": "growth, off the film's composition, with solid Al4C3 favoured; the deposit rises steeply with a longer dose of Al(N(CH3)2)3, to several layers", "400 °C": "growth, off the film's composition, with solid C favoured; the deposit rises steeply with a longer dose of Al(N(CH3)2)3, to several layers", "425 to 450 °C": "the cycles deposit an excess of the co-reactant's metal, off the film's composition, with solid C favoured", "475 to 500 °C": "growth, off the film's composition, with solid C favoured; the deposit rises steeply with a longer dose of Al(N(CH3)2)3, to several layers", "525 to 600 °C": "self-limited growth, off the film's composition", "625 to 650 °C": "growth, off the film's composition; the deposit rises steeply with a longer dose of Al(N(CH3)2)3, to several layers"}, "°C": [100, 150, 200, 250, 300, 350, 400], "Ni in a cycle": [0.036, 0.46, 0.39, 0.61, 0.84, 0.62], "Al in a cycle": [0, 0, 0.84, 3.7, 15, 26], "Ni from the precursor alone, with no sink for its carbon": [0.007, 0, 0, 0, 0, 0, 0], "Ni from the precursor alone, if its residues can form solids, and its carbon graphite, with no barrier": [0.007, 0, 0, 0, 0, 0.084, 0.72], "atoms a nm² in a cycle with longer doses of Al(N(CH3)2)3": {"225 °C, where a longer dose's amounts are still changing": {"times as long": [1, 10, 100], "Ni": [0.37, 0.37, 0.4], "Al": [0.55, 1.0, 4.9]}, "250 °C, where a longer dose's amounts are still changing": {"times as long": [1, 10, 100, 1000], "Ni": [0.39, 0.61, 0.73], "Al": [0.84, 2.9, 16, 32]}, "275 °C": {"times as long": [1, 10, 100, 1000], "Ni": [0.4, 0.57, 0.76, 0.79], "Al": [1.7, 8.4, 27, 48]}, "300 °C": {"times as long": [1, 10, 100, 1000], "Ni": [0.61, 0.76, 0.81, 0.82], "Al": [3.7, 18, 37, 71]}, "325 °C": {"times as long": [1, 10, 100], "Ni": [0.78, 0.83, 0.84], "Al": [7.4, 26, 55]}, "350 °C": {"times as long": [1, 10, 100], "Ni": [0.84, 0.85, 0.86], "Al": [15, 36, 66]}, "375 °C": {"times as long": [1, 10, 100], "Ni": [0.82, 0.82, 0.82], "Al": [20, 43, 65]}, "400 °C": {"times as long": [1, 10, 100], "Ni": [0.62, 0.62, 0.62], "Al": [26, 47, 65]}}, "still_changing_in_the_last_cycle": "150 to 175 and 225 to 275 °C", "where_the_layer_swings_from_cycle_to_cycle_so_that_the_last_ones'_mean_is_given": "200 °C", "C left in broken ligands by its first dose": [5.6, 7.0, 6.4, 6.1, 6.3, 6.9, 8.0], "at_100_°C_where_the_cycles_give_no_growth": {"left_on_each_nm2": {"Al(Cp)*": 2.8, "Ni(CH2CHCH2)*": 1.6, "CCHCHCHC*": 0.88, "Al(N(CH3)2)*": 0.78}, "most_limiting_step": "Ni(CH2CHCH)* → Ni* + CH2CHCH*, in the dose and purge of Al(N(CH3)2)3. Its barrier on the bare face is 1.04 eV. Made ten times faster both ways, it raises the growth a few cycles later from 0.036 to 0.11, the most of 29 tried that pile up no residue. Over the last 20 of 200 more cycles the mean growth is 0.076 with that haste, and 0.036 without. It makes a bare adatom, which real growth may not need."}}, "optB88-vdW": {"outcomes": {"50 to 175 °C": "no growth of NiAl, with solid AlN favoured", "200 °C": "the cycles deposit an excess of the co-reactant's metal, with solid AlN favoured; the co-reactant by itself, from the clean face, goes on depositing its own metal", "225 to 250 °C": "the cycles deposit an excess of the co-reactant's metal, with solid AlN favoured", "275 °C": "self-limited growth, off the film's composition, with solid AlN favoured", "300 °C": "growth, off the film's composition, with solid AlN favoured; the deposit rises steeply with a longer dose of Al(N(CH3)2)3, to several layers", "325 to 350 °C": "the cycles deposit an excess of the co-reactant's metal, off the film's composition, with solid C favoured", "375 °C": "the cycles deposit an excess of the co-reactant's metal, off the film's composition; the co-reactant by itself, from the clean face, goes on depositing its own metal", "400 to 550 °C": "the cycles deposit an excess of the co-reactant's metal, off the film's composition", "575 to 650 °C": "the cycles deposit an excess of the co-reactant's metal, off the film's composition; the co-reactant by itself, from the clean face, goes on depositing its own metal"}, "°C": [100, 150, 200, 250, 300, 350, 400], "Ni in a cycle": [0, 0.028, 0.3, 0.43, 0.47], "Al in a cycle": [0, 0.21, 1.9, 7.9, 26, 71, 200], "Ni from the precursor alone, with no sink for its carbon": [0, 0.014, 0, 0, 0, 0, 0], "Ni from the precursor alone, if its residues can form solids, and its carbon graphite, with no barrier": [0, 0.015, 0.011, 0.0059, 0, 0.007, 0.068], "atoms from Al(N(CH3)2)3 alone, in one dose after a long exposure of the clean face": [0.015, 0.027, 0.27, 0, 0.022, 0.12, 0], "atoms a nm² in a cycle with longer doses of Al(N(CH3)2)3": {"275 °C": {"times as long": [1, 10, 100, 1000], "Ni": [0.22, 0.022, 0, 0], "Al": [16, 31, 24, 27]}, "300 °C": {"times as long": [1, 10, 100], "Ni": [0.3, 0.1, 0.016], "Al": [26, 67, 80]}}, "still_changing_in_the_last_cycle": "100 to 125 and 200 to 250 °C", "C left in broken ligands by its first dose": [0.43, 0.66, 1.2, 2.0, 2.6, 3.1, 3.4], "at_175_°C_where_the_cycles_give_no_growth": {"left_on_each_nm2": {"Al*": 13, "Al(N(CH3)2)*": 4.0, "Ni(Cp)*": 0.36, "AlH*": 0.23}, "most_limiting_step": "Ni(CH2CHCH2)(Cp)* → Ni(cyclo[CCHCHCHCH])(CH2CHCH2)* + H*, in the dose and purge of Ni(CH2CHCH2)Cp. Its barrier on the bare face is 0.89 eV. Made ten times faster both ways, it raises the growth a few cycles later from 0.085 to 0.25, the most of 46 tried that pile up no residue. Over the last 20 of 200 more cycles the mean growth is 0.2 with that haste, and 0.021 without."}}, "RPBE": {"outcomes": {"50 to 175 °C": "no growth of NiAl", "200 to 225 °C": "no growth of NiAl, with solid C favoured", "250 to 275 °C": "no growth of NiAl, with solid AlN favoured", "300 to 325 °C": "no growth of NiAl, with solid C favoured", "350 to 450 °C": "no growth of NiAl", "475 to 525 °C": "no growth of NiAl; the co-reactant by itself, from the clean face, goes on depositing its own metal", "550 to 650 °C": "the cycles deposit an excess of the co-reactant's metal; the co-reactant by itself, from the clean face, goes on depositing its own metal"}, "°C": [100, 150, 200, 250, 300, 350, 400], "Ni in a cycle": [0, 0, 0, 0, 0, 0, 0], "Al in a cycle": [0, 0, 0, 0, 0, 0, 0], "Ni from the precursor alone, with no sink for its carbon": [0, 0, 0, 0, 0, 0, 0], "Ni from the precursor alone, if its residues can form solids, and its carbon graphite, with no barrier": [0, 0, 0, 0, 0, 0, 0], "still_changing_in_the_last_cycle": "475 °C", "C left in broken ligands by its first dose": [0, 0, 0, 0, 0, 0, 0], "at_400_°C_where_the_cycles_give_no_growth": {"left_on_each_nm2": {"Al*": 4.9, "Al(N(CH3)2)*": 0.053}}}, "rev-vdW-DF2, if every adsorbate crowds every other": {"50 °C": "no growth of NiAl", "75 to 200 °C": "no growth of NiAl, with solid AlN favoured", "225 to 650 °C": "no growth of NiAl"}}, "one_simulated_cycle": {"about": "Cycle 100 of rev-vdW-DF2's simulation at 275 °C, on each nm². Only the largest amounts are given.", "doses": [{"dose": "Ni(CH2CHCH2)Cp", "gases_given_off_less_taken_up": {"H2(g)": 1.0, "Ni(CH2CHCH2)Cp(g)": -0.25, "HCN(g)": 0.061}, "left_after_its_purge": {"Al*": 13, "Al(Cp)*": 1.8, "C*": 0.38, "Al(N(CH3)2)*": 0.36, "C2*": 0.33, "CCHCHCHC*": 0.24}, "change_in_solids": {"Al(s)": -0.59, "NiAl3(s)": 0.2}}, {"dose": "Al(N(CH3)2)3", "gases_given_off_less_taken_up": {"CH3NCH2(g)": 260, "H2(g)": 170, "Al(N(CH3)2)3(g)": -100, "HCN(g)": 24, "AlH(N(CH3)2)2(g)": 14, "AlCp(g)": 5.1, "HN(CH3)2(g)": 3.6}, "left_after_its_purge": {"Al*": 13, "Al(N(CH3)2)*": 4.4, "C2*": 1.2, "CCHCHCHC*": 0.98, "CCHCHC*": 0.25, "CCHCHCC*": 0.25}, "change_in_solids": {"Al(s)": 84}}, {"dose": "H2", "gases_given_off_less_taken_up": {"HCN(g)": 1.4, "HN(CH3)2(g)": 1.4, "CH3NCH2(g)": 1.2, "H2(g)": -0.42, "AlCp(g)": 0.23, "C2H4(g)": 0.14, "CH4(g)": 0.079}, "left_after_its_purge": {"Al*": 13, "Al(Cp)*": 1.8, "Al(N(CH3)2)*": 0.42, "Ni(Cp)*": 0.21, "C*": 0.13, "C2*": 0.054}, "change_in_solids": {"Al(s)": 2.0}}]}, "simulated_window_up_to_400_°C": {"rev-vdW-DF2": "none", "r²SCAN+rVV10": "none", "optB88-vdW": "none", "RPBE": "none", "agreement": "No functional has one.", "rev-vdW-DF2, if every adsorbate crowds every other": "none", "self-limited growth, without the window's other conditions": {"rev-vdW-DF2": "none", "r²SCAN+rVV10": "125 to 300 °C", "optB88-vdW": "275 °C", "RPBE": "none"}}}